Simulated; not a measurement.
{"formula": "Zr4Ir2In5", "space_group": "P2/m", "property": "Mössbauer parameters", "of": {"nucleus": "193Ir"}, "method": {"name": "r²SCAN", "program": "dft", "known_error": "These runs use's own PAW data, which differ from the ground state's."}, "notes": ["Spin–orbit coupling is left out, which can move the gradients at and beside Ir and In. In our tests it moved some heavy elements' by next to nothing, and Bi's in Bi₂Se₃ by over half."], "structure": {"cell": {"a": 7.574, "b": 3.312, "c": 9.373, "beta": 94.11}, "sites": [["Zr", "2m", 0.2862, 0, 0.5626], ["Zr", "2m", 0.3151, 0, 0.1451], ["Ir", "2n", 0.4199, 0.5, 0.3606], ["In", "1b", 0, 0.5, 0], ["In", "2n", 0.0372, 0.5, 0.3268], ["In", "2n", 0.3387, 0.5, 0.859]], "relaxed_in": "r²SCAN", "starting_structure": "a calculated one, made by putting other elements into a structure from the Materials Project or the Crystallography Open Database and relaxing it with the learned potential PET-OMat"}, "values": {"sites": {"Ir": {"isomer_shift_mm_per_s": 1.55, "quadrupole_splitting_mm_per_s": 5.16, "Vzz_1e21_V_per_m2": 32.5, "asymmetry": 0.43, "Vzz_axis": "along b"}}}, "ground_state": {"method": "r²SCAN", "program": "dft", "energy_above_hull_meV_per_atom": 31, "magnetic_order": "none"}, "notes_on_the_results": {"notes": ["The parameters are for atoms at rest. Velocities are for the γ ray of 73 keV. The splitting has the sign of eQVzz, for the ground level's tabulated quadrupole moment Q of +751 mb (Stone, IAEA, INDC(NDS)-0833, 2021).", "By Löwdin's projections in the DFT code, Ir's d orbitals hold 7.97 electrons, and dxy + dx²−y² − (dxz + dyz)/2 − dz² is +0.03, with z along the axis of Vzz. These counts move charge from anions to cations, so they compare only between sites with like neighbours, and to about 0.03 electron. A positive imbalance makes Vzz more positive, but uneven p orbitals, which aren't counted, often outweigh it.", "The isomer shift is against Ir metal, from the density at the nucleus by a straight line that is fitted to the measured shifts of 7 sites. So few sites make the known error itself unsure, and five of them are complex ions, which we calculated in salts of our own choice."]}, "run_times": {"this_property": ["r²SCAN single point with electric field gradients (11 atoms, 780 k-points): 1.7 min on 4 vCPUs (Intel Xeon).", "r²SCAN single point with electric field gradients on a coarser k-mesh as a check (11 atoms, 360 k-points): 30 s on 4 vCPUs (Intel Xeon).", "r²SCAN single point (11 atoms, 360 k-points): 12 s on 16 vCPUs (AMD EPYC).", "Together these used 12 vCPU-minutes."]}}